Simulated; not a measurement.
{"fragment": "CHCHO", "formula": "C2H2O", "face": "Ir(111)", "about": "Part of a network of reactions for the thermal atomic layer deposition of Ir on itself. The slab was cut from the crystal at rev-vdW-DF2's lattice (a = 3.859 Å), and is 11.1 Å thick, with its lowest 67% of atoms held. In rev-vdW-DF2's tests of this slab with Cl, CO and an adatom, a finer k-mesh than the energies' moved an energy of adsorption by up to 0.02 eV (1.0%), a wider cell (where the site was the same) by 0.05 eV (2.3%), and more held layers by 0.06 eV (2.9%), where the percentages are of those energies' mean size.", "method": "Plane-wave PAW DFT. rev-vdW-DF2 made the structures and vibrations, from starts that learned potentials proposed, and r²SCAN+rVV10, optB88-vdW and RPBE are single points on those structures. optB88-vdW is close kin to rev-vdW-DF2, so their agreement shows little, and RPBE has no dispersion, so it binds large fragments too weakly. A star marks what is adsorbed. Each fragment is alone in its cell on a clean face, where a film that grows is crowded and rough. Energies are electronic, with no zero-point energy unless they say so. The slab is Ir96, with its lowest 64 atoms held, in a cell of 1.03 nm² by 27.5 Å, with a dipole correction. Its k-mesh is 2×2 shifted for structures and 3×3 shifted for energies, which are extrapolated from a Gaussian smearing of 0.2 eV. Each energy had a search for lower electronic states. rev-vdW-DF2's also tested for a magnet, and the other methods have spin only where it found one. Free molecules and solids were relaxed in rev-vdW-DF2 too, in cells and meshes of their own, and each method has one cutoff for them and the slab. Atoms count as bonded within 1.22 times the sum of their covalent radii plus 0.1 Å, and hollows of different stacking aren't told apart. Wavenumbers are with the slab held still, so by the reduced mass the stretch of a bond to one of its atoms is too low, by up to about half where that atom is much the lighter.", "search": "The learned potential PET-MAD relaxed 48 starts, which were made by docking it at random sites. It then tried 32 changes to the lowest. Another learned potential relaxed 96 more starts. DFT relaxed 3 of the proposed structures.", "known_errors": ["Against 9 binding energies of H, O and small molecules on Ru, Rh and Ir, derived from measurements, the mean absolute error was 0.33 eV (29% of the mean size) in rev-vdW-DF2, 0.49 (43%) in r²SCAN+rVV10, 0.33 (29%) in optB88-vdW and 0.29 (25%) in RPBE. In rev-vdW-DF2, all of them were too strong. RPBE's error is mostly that of NH₃ and two alkanes, which it binds too weakly or not at all. In rev-vdW-DF2, 7 differences between them of over 0.2 eV (0.61 on average) were 25% off, and 100% had the right sign. So rev-vdW-DF2 missed our pass mark (0.2 eV and 25%, with differences under 50% off and 85% right in sign). Trends between faces are barely tested. No measured case had a halogen, a precursor or a large ligand, or was on Mo or a compound.", "A random 75 early fragments were searched again, about three times as hard and from another seed. In rev-vdW-DF2 that found a state over 0.1 eV lower (3% of a mean formation energy) in 6 of them, by at most 0.8 eV. The larger ones among them had had about 50 to 65 starts on PET-MAD, where later ones have 112."], "first_starts_that_became_something_else_on_PET-MAD": {"CHCO* + H*": 1}, "formation_energy_eV": {"reaction": "2 CH4(g) + H2O(g) → CHCHO* + 4 H2(g)", "rev-vdW-DF2": 1.96, "r²SCAN+rVV10": 2.1, "optB88-vdW": 1.94, "RPBE": 3.01, "range": "1.07 eV, 48% of their mean size (0.16 eV without RPBE)", "signs": "agree"}, "in_rev-vdW-DF2": {"bonded": "C to 2 Ir; O to 1 Ir", "bonds_to_the_slab_Å": {"C1–Ir(s)": [2.12, 2.13], "O5–Ir(s)": [2.08]}, "own_bonds_Å": {"C1–H2": 1.1, "C1–C3": 1.43, "C3–H4": 1.1, "C3–O5": 1.27}, "bader_charge_e": -0.39, "bader_charges_e": {"C1": -0.26, "H2": 0.04, "C3": 0.78, "H4": 0.07, "O5": -1.03}, "work_function_eV": {"clean": 5.75, "with_it": 5.16}, "d_band_centre_of_the_bonded_atoms_when_clean_eV": -2.13, "largest_move_of_a_slab_atom_Å": 0.1, "wavenumbers_cm-1": "126 175 285 298 355 482 706 829 924 1052 1220 1315 1454 2958 2987", "poses_and_their_eV_above_it_on_the_structures_mesh": [["C to 2 Ir; O to 1 Ir", 0.0], ["C to 2 Ir; H to 1 Ir", 0.62]], "structure_Å": "C1 0.00 0.00 1.73; H2 0.00 -0.93 2.32; C3 0.00 1.17 2.55; H4 0.00 1.06 3.65; O5 0.00 2.36 2.13; Ir(s) -1.37 0.09 0.10; Ir(s) 1.36 0.08 0.10; Ir(s) -0.01 2.51 0.05"}, "run_times": ["a search for a fragment's poses with the learned potential PET-MAD (101 atoms): 219 s on 16 vCPUs (AMD EPYC).", "relaxations with a learned potential, and not DFT (101 atoms): 15 s on one shared H100.", "rev-vdW-DF2 relaxation of a slab, 4 runs (96 to 101 atoms): 58 to 216 s each on 16 vCPUs (AMD EPYC).", "rev-vdW-DF2 single point on a slab, with a search for lower electronic states, 3 runs (96 to 101 atoms): 30 to 457 s each on 16 vCPUs (AMD EPYC).", "r²SCAN+rVV10 single point on a slab, with a search for lower electronic states, 2 runs (96 to 101 atoms): 197 to 206 s each on 16 vCPUs (AMD EPYC).", "optB88-vdW single point on a slab, with a search for lower electronic states, 2 runs (96 to 101 atoms): 52 to 82 s each on 16 vCPUs (AMD EPYC).", "RPBE single point on a slab, with a search for lower electronic states, 2 runs (96 to 101 atoms): 39 to 54 s each on 16 vCPUs (AMD EPYC).", "rev-vdW-DF2 force constants of an adsorbate by finite differences in the DFT code (101 atoms): 565 s on 16 vCPUs (AMD EPYC)."]}